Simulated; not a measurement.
{"property": "hyperfine couplings of a paramagnetic defect, as ESR and ENDOR would see them", "host": "zinc-blende GaP", "formula": "GaP", "defect": "an interstitial Ga", "symbol": "Ga_i", "charge": 2, "spin_S": "1/2", "method": "Every coupling is calculated by DFT, and not measured, in the plane-wave PAW program VASP 6.6.1 (a patched build), with the tensors as in Szász, Hornos, Marsman and Gali (Phys. Rev. B 88, 075202). Each is under its method's name: the screened hybrid HSE06; DD-PBE0, an unscreened hybrid with a share of 1/ε∞ = 0.107 of exact exchange (with ε∞ from r²SCAN in our DFT code); the meta-GGA r²SCAN; or the GGA PBEsol. With less exact exchange a trapped carrier tends to spread further. The cell has 216 sites, on r²SCAN's lattice from our DFT code, with one mean-value k-point, a cutoff of 280 eV and the PAW files Ga_GW and P_GW. The starting structure and the spin came from an earlier search over sites, shapes and spins, in r²SCAN and HSE06 in our DFT code. HSE06 relaxed it at that spin, aiming at forces under 0.05 eV/Å. Each method was then made self-consistent at that one structure and spin, from HSE06's orbitals. To show the one k-point's error, which is probably smaller in the hybrids, PBEsol was also run on a 2×2×2 Monkhorst–Pack mesh. It leaves out the frozen core's polarisation at Ga and P. No quadrupole coupling is given for Ga, as the field gradient there depends too much on the PAW file or on spin–orbit coupling. The calculation is scalar-relativistic, with no spin–orbit coupling, and so has no g shift and no orbital term. It has no vibrations either. Nuclear spins, moments and abundances are from EasySpin's table, after Stone (IAEA INDC(NDS)-0658 and 0650).", "lab_check": "For nuclei other than transition-metal guests' own, the method passed its check against 73 measured couplings of 45 centres: HSE06's median error in a coupling's size was 7%, with 65 within 30%. DD-PBE0's was 7%, r²SCAN's 10% and PBEsol's 19%. HSE06's median error in 16 measured quadrupole couplings' sizes was 8%, and 58 of 71 centres had the point group of their source's model. Signs weren't checked, and many of the measured values were read from abstracts or from others' tables. Another 8 measured centres have no finished calculation. This centre was among the measured ones, and HSE06's error in size was +101% for the coupling of Ga that it puts at 4460 MHz.", "known_error": "In tests in HSE06 on a few centres, the largest coupling of the atom with the most spin changed by up to 7% in a cell twice as large (5 centres, in SiC, AlN, Si₃N₄ and HfO₂), by up to 3% with a higher cutoff and finer grids (9 centres), and by under 1% when relaxed further (10). In the first two of those tests, weaker couplings changed by up to 11% and 6%. All of those were at the Γ point. For five more centres in smaller cells of InGaZnO₄, In₂O₃ and ZnO, three of them at a mean-value point, the higher cutoff and finer grids changed none by over 4%. In narrower gaps the spin reaches further, and the errors are larger: for Se⁺ in Si, in PBEsol, 512 sites on a mesh changed the nearest Si's coupling by about 20%, and a weaker one by over a factor of two. Each PAW file was tested on a few small radicals or free ions, against all-electron X2C in PySCF in the same functional, with the coupling's operator by our own code. Each isotope below has VASP's error in a for the worst test with s-like spin, and for the worst with pure p or d spin, whose a comes from polarisation alone, where there was such a test. Those errors are percentages of the all-electron HSE06 value, and a positive one lies on the side away from zero. With p or d spin, much of r²SCAN's and PBEsol's difference from HSE06 in a is this error in the core's treatment, so b and the atoms' spins compare the functionals more fairly. The field gradients weren't tested in that way. Quadrupole couplings of B, Zn, Ga, Ge and In may be somewhat off. Searching 47 defects again, with three times the random moves, found a state that was over 0.1 eV lower at 5 of their 154 stable charges (3%), all in oxides.", "definitions": "Couplings are for H = S·A·I, with the state's whole spin S, and include the sign of the isotope's magnetic moment. The isotropic part a is the contact term. The axial part b is half of the dipolar principal value of largest size, so an axial tensor has a + 2b along its axis and a − b across it. At g = 2, 28.0 MHz splits a line by 1 mT. Vzz is the electric field gradient's principal value of largest size, and η is |Vxx − Vyy|/|Vzz|. In the methods other than HSE06, b and Vzz are from the principal values whose axes lie nearest to HSE06's. An atom's spin is the net spin, in electrons, of all the space that is nearer to it than to any other atom, so a vacancy's is shared among its neighbours. The parts by angular momentum are those within its PAW sphere, which misses much of a diffuse orbital and can take in some of a neighbour's. Places are in Å from the defect's middle. They and the axes are in the Cartesian frame of the primitive cell below. A small v is a vacancy.", "structure_in_HSE06": {"in_words": "One Ga lies between the sites, with 4 P at 2.41 Å and 6 Ga at 2.87 Å.", "atoms_as_element_x_y_z_spin": ["Ga 0.00 0.00 0.00 0.23", "P -1.39 -1.39 -1.39 0.04", "P 1.39 1.39 -1.39 0.04", "P -1.39 1.39 1.39 0.04", "P 1.39 -1.39 1.39 0.04", "Ga -2.87 0.00 0.00 0.02", "Ga 0.00 2.87 0.00 0.02", "Ga 0.00 0.00 -2.87 0.02", "Ga 0.00 0.00 2.87 0.02", "Ga 0.00 -2.87 0.00 0.02", "Ga 2.87 0.00 0.00 0.02"]}, "spin_on_all_atoms_by_element": {"HSE06": {"Ga": 0.62, "P": 0.38}, "DD-PBE0": {"Ga": 0.6, "P": 0.4}, "r²SCAN": {"Ga": 0.61, "P": 0.39}, "PBEsol": {"Ga": 0.58, "P": 0.42}, "PBEsol on the mesh": {"Ga": 0.58, "P": 0.42}}, "isotopes": {"⁶⁹Ga": {"I": "3/2", "γ/2π_MHz/T": 10.248, "Q_barn": 0.171, "natural_abundance_percent": 60.108, "tests_on_radicals": {"with s-like spin": {"all_electron_a_in_HSE06_MHz": 1783, "VASP's_error_percent": {"HSE06": 1, "r²SCAN": -4, "PBEsol": 1}}, "with pure p spin": {"all_electron_a_in_HSE06_MHz": -310, "VASP's_error_percent": {"HSE06": 6, "r²SCAN": 39, "PBEsol": 2}}, "VASP's_error_in_b_in_HSE06_percent": 3}}, "³¹P": {"I": "1/2", "γ/2π_MHz/T": 17.251, "natural_abundance_percent": 100.0, "tests_on_radicals": {"with s-like spin": {"all_electron_a_in_HSE06_MHz": 1159, "VASP's_error_percent": {"HSE06": 2, "r²SCAN": -4, "PBEsol": 3}}, "with pure p spin": {"all_electron_a_in_HSE06_MHz": 131, "VASP's_error_percent": {"HSE06": 14, "r²SCAN": -21, "PBEsol": 31}}, "VASP's_error_in_b_in_HSE06_percent": -1}}}, "about_the_shells": "No symmetry was imposed on the runs. The approximate point group has those of the crystal's operations that keep the nearby atoms within 0.07 Å (0.2 Å in a flexible network, if its bonds match), and the main spins and their couplings within 15%, in HSE06 or on a mesh if one was run. Spins and tensors are averaged over it, since the supercell and its k-point often have less symmetry than the defect. Where they split like nuclei by more than that, the group found is too low. A shell is the nuclei of one element that lie about as far from the defect's middle and whose principal values match within about 5% of the largest, by symmetry or by chance. Its values are their mean, and its place, neighbours and axis are those of one of them. Only the defect's own atoms, those with the most spin and the most strongly coupled are given, and none that lies nearly as close to the defect's image in the next cell. The values are for one frozen structure, whose spin can be gathered on fewer atoms than ESR finds. A real centre that hops or tunnels between like distortions shows their average, and one on another of the host's sites may differ.", "approximate_point_group": "Td", "shells": [{"nucleus": "⁶⁹Ga", "count": 1, "role": "the defect's own and the one with the most spin in HSE06", "place_Å": "0.00 0.00 0.00", "neighbours": "4 P at 2.41 Å and 6 Ga at 2.87 Å", "spin_on_each_atom": {"HSE06": 0.228, "DD-PBE0": 0.212, "r²SCAN": 0.216, "PBEsol": 0.196, "PBEsol on the mesh": 0.196}, "spin_in_its_sphere_in_HSE06": {"s": 0.269, "p": 0.006, "d": -0.002}, "isotropic_a_MHz": {"HSE06": 4460, "DD-PBE0": 4131, "r²SCAN": 4144, "PBEsol": 3710, "PBEsol on the mesh": 3709}, "axial_b_MHz": {"HSE06": 0.0, "DD-PBE0": 0.0, "r²SCAN": 0.0, "PBEsol": 0.0, "PBEsol on the mesh": 0.0}, "principal_values_in_HSE06_MHz": [4460, 4460, 4460]}, {"nucleus": "⁶⁹Ga", "count": 4, "place_Å": "-2.81 2.81 2.81", "from_the_nearest_atom_with_the_most_spin_Å": 4.86, "neighbours": "4 P at 2.34 to 2.45 Å", "spin_on_each_atom": {"HSE06": 0.055, "DD-PBE0": 0.052, "r²SCAN": 0.054, "PBEsol": 0.049, "PBEsol on the mesh": 0.049}, "spin_in_its_sphere_in_HSE06": {"s": 0.012, "p": 0.042, "d": 0.002}, "isotropic_a_MHz": {"HSE06": 175, "DD-PBE0": 168, "r²SCAN": 176, "PBEsol": 164, "PBEsol on the mesh": 164}, "axial_b_MHz": {"HSE06": 17.7, "DD-PBE0": 16.8, "r²SCAN": 17.8, "PBEsol": 15.5, "PBEsol on the mesh": 15.4}, "principal_values_in_HSE06_MHz": [211, 158, 158], "axis_of_b_in_HSE06": "-0.58 0.58 0.58"}, {"nucleus": "⁶⁹Ga", "count": 6, "place_Å": "0.00 0.00 2.87", "from_the_nearest_atom_with_the_most_spin_Å": 2.87, "neighbours": "4 P at 2.33 to 2.47 Å and 1 Ga at 2.87 Å", "spin_on_each_atom": {"HSE06": 0.017, "DD-PBE0": 0.016, "r²SCAN": 0.017, "PBEsol": 0.016, "PBEsol on the mesh": 0.016}, "spin_in_its_sphere_in_HSE06": {"s": 0.008, "p": 0.009, "d": 0.002}, "isotropic_a_MHz": {"HSE06": 130, "DD-PBE0": 126, "r²SCAN": 131, "PBEsol": 121, "PBEsol on the mesh": 120}, "axial_b_MHz": {"HSE06": 3.42, "DD-PBE0": 3.4, "r²SCAN": 3.17, "PBEsol": 3.37, "PBEsol on the mesh": 3.38}, "principal_values_in_HSE06_MHz": [136, 127, 125], "axis_of_b_in_HSE06": "0.00 0.00 1.00"}, {"nucleus": "³¹P", "count": 4, "place_Å": "-1.39 1.39 1.39", "from_the_nearest_atom_with_the_most_spin_Å": 2.41, "neighbours": "5 Ga at 2.41 to 2.46 Å", "spin_on_each_atom": {"HSE06": 0.038, "DD-PBE0": 0.04, "r²SCAN": 0.036, "PBEsol": 0.041, "PBEsol on the mesh": 0.041}, "spin_in_its_sphere_in_HSE06": {"s": 0.004, "p": 0.006, "d": 0.01}, "isotropic_a_MHz": {"HSE06": 80.7, "DD-PBE0": 79.8, "r²SCAN": 76.7, "PBEsol": 81.3, "PBEsol on the mesh": 81.3}, "axial_b_MHz": {"HSE06": 6.56, "DD-PBE0": 7.06, "r²SCAN": 5.7, "PBEsol": 7.29, "PBEsol on the mesh": 7.31}, "principal_values_in_HSE06_MHz": [93.9, 74.2, 74.2], "axis_of_b_in_HSE06": "-0.58 0.58 0.58"}, {"nucleus": "³¹P", "count": 12, "place_Å": "-4.12 -1.39 1.39", "from_the_nearest_atom_with_the_most_spin_Å": 4.57, "neighbours": "4 Ga at 2.33 to 2.37 Å", "spin_on_each_atom": {"HSE06": 0.006, "DD-PBE0": 0.007, "r²SCAN": 0.007, "PBEsol": 0.007, "PBEsol on the mesh": 0.006}, "spin_in_its_sphere_in_HSE06": {"s": 0.001, "p": 0.003}, "isotropic_a_MHz": {"HSE06": 10.5, "DD-PBE0": 10.2, "r²SCAN": 11.5, "PBEsol": 10.2, "PBEsol on the mesh": 10.4}, "axial_b_MHz": {"HSE06": 2.14, "DD-PBE0": 2.17, "r²SCAN": 2.16, "PBEsol": 2.07, "PBEsol on the mesh": 2.07}, "principal_values_in_HSE06_MHz": [14.8, 8.57, 8.23], "axis_of_b_in_HSE06": "-0.51 -0.61 0.61"}, {"nucleus": "³¹P", "count": 12, "place_Å": "-4.11 1.36 4.11", "from_the_nearest_atom_with_the_most_spin_Å": 5.96, "neighbours": "4 Ga at 2.34 to 2.37 Å", "spin_on_each_atom": {"HSE06": 0.009, "DD-PBE0": 0.01, "r²SCAN": 0.01, "PBEsol": 0.01, "PBEsol on the mesh": 0.01}, "spin_in_its_sphere_in_HSE06": {"p": 0.004}, "isotropic_a_MHz": {"HSE06": 7.74, "DD-PBE0": 7.01, "r²SCAN": 8.98, "PBEsol": 6.6, "PBEsol on the mesh": 6.8}, "axial_b_MHz": {"HSE06": 2.88, "DD-PBE0": 3.03, "r²SCAN": 3.04, "PBEsol": 3.03, "PBEsol on the mesh": 3.05}, "principal_values_in_HSE06_MHz": [13.5, 4.98, 4.74], "axis_of_b_in_HSE06": "-0.67 -0.30 0.67"}, {"nucleus": "³¹P", "count": 12, "place_Å": "6.82 1.36 -6.82", "from_the_nearest_atom_with_the_most_spin_Å": 9.74, "neighbours": "4 Ga at 2.35 to 2.36 Å", "spin_on_each_atom": {"HSE06": 0.003, "DD-PBE0": 0.003, "r²SCAN": 0.004, "PBEsol": 0.004, "PBEsol on the mesh": 0.004}, "spin_in_its_sphere_in_HSE06": {"p": 0.002}, "isotropic_a_MHz": {"HSE06": 5.41, "DD-PBE0": 5.51, "r²SCAN": 6.55, "PBEsol": 6.17, "PBEsol on the mesh": 6.42}, "axial_b_MHz": {"HSE06": 0.83, "DD-PBE0": 0.9, "r²SCAN": 0.94, "PBEsol": 0.97, "PBEsol on the mesh": 0.98}, "principal_values_in_HSE06_MHz": [7.07, 4.66, 4.5], "axis_of_b_in_HSE06": "-0.65 0.40 0.65"}], "agreement_between_methods": {"about": "Each is against HSE06. The overlap is 1 − Σ|s − s′|/Σ(|s| + |s′|) over all atoms, and is 1 where their spins are the same. The counts and the mean are over the shells above that have a principal value of 5 MHz or more in HSE06, and the mean is of the changes' sizes, in the principal value whose axis lies nearest to that of HSE06's largest.", "DD-PBE0": {"overlap_of_the_atoms'_spins": 0.97, "shells_with_the_same_sign_of_a": "7 of 7", "same_strongest_shell": true, "mean_change_in_the_largest_principal_value_percent": 3}, "r²SCAN": {"overlap_of_the_atoms'_spins": 0.98, "shells_with_the_same_sign_of_a": "7 of 7", "same_strongest_shell": true, "mean_change_in_the_largest_principal_value_percent": 7}, "PBEsol": {"overlap_of_the_atoms'_spins": 0.94, "shells_with_the_same_sign_of_a": "7 of 7", "same_strongest_shell": true, "mean_change_in_the_largest_principal_value_percent": 8}}, "host_crystal": {"space_group": "F-43m", "primitive_cell_Å": ["2.7260 -2.7260 0.0000", "-2.7260 0.0000 -2.7260", "2.7260 2.7260 0.0000"], "supercell_matrix": [[-3, -6, -3], [-3, 0, 3], [-3, 0, -3]], "nearest_image_Å": 16.4}, "run_times": ["a rough start in PBEsol or PBEsol+U, an HSE06 relaxation, and the couplings in HSE06 and then in the three other methods, and in PBEsol on a mesh, in VASP (217 atoms): 5,549 s on 32 vCPUs (AMD EPYC)."]}